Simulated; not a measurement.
{"formula": "Ag2TeS3", "space_group": "Cc", "property": "point defect", "of": {"defect": "Te on Ag's site", "site": ["Ag", "4a", 0.004, 0.2808, 0.455]}, "method": {"name": "HSE06 supercell at one k-point, with the atoms held where r²SCAN left them after a search in PBEsol, and corrected for its size", "program": "VASP 6.6.1, with our DFT code for the band gap and the permittivities, and pydefect 0.10.1 for the correction"}, "notes": ["Only the nearest neighbours are listed, so longer bonds may be left out.", "The remaining notes are on the crystal's structure and ground state.", "r²SCAN puts Cu's and Ag's filled d levels too high, so such a compound's gap is typically 0.6 to 1.1 eV too narrow, and can close."], "caution": "Some of these results are doubtful; see the notes after them.", "values": {"host_band_gap_eV": 2.27, "stable_charges": null, "transition_levels": [{"charges": "+3/+1", "above_valence_band_eV": 0.18, "below_conduction_band_eV": 2.09}, {"charges": "+1/-1", "above_valence_band_eV": 1.11, "below_conduction_band_eV": 1.17}, {"charges": "-1/-3", "above_valence_band_eV": null, "below_conduction_band_eV": null}]}, "structure": {"cell": {"a": 6.832, "b": 11.562, "c": 7.987, "beta": 115.79}, "sites": [["Ag", "4a", 0, 0.0499, 0], ["Ag", "4a", 0.004, 0.2808, 0.455], ["Te", "4a", 0.0149, 0.3954, 0.9857], ["S", "4a", 0.2308, 0.2287, 0.1007], ["S", "4a", 0.2598, 0.4601, 0.6801], ["S", "4a", 0.281, 0.128, 0.6375]], "relaxed_in": "r²SCAN", "starting_structure": "a measured one from the Crystallography Open Database"}, "ground_state": {"method": "r²SCAN", "program": "our DFT code", "energy_above_hull_meV_per_atom": 0, "magnetic_order": "none"}, "notes_on_the_results": {"notes": ["Charges from +3 to −3 were calculated, in a supercell of 48 atoms whose images lie 11.4 Å apart. There, at one mean-value k-point, away from Γ, VASP relaxed 29 defect structures with PBEsol, and then, with r²SCAN, the best at each charge that the defect held. A relaxation stops, often at its first step in the second functional, once it is predicted to gain under 4 meV more in the first or 8 meV in the second, and that gain is counted. One that runs out of steps may have up to 50 meV left. The size correction (after Kumagai and Oba) uses a static permittivity of 10.0 to 14.6 by axis. Of two sites it is on the one that is lowest at a charge of +3, by 0.31 eV in PBEsol. Its other charges were started only there, and on another site its levels may differ.", "VASP then ran HSE06 on eight of the defect's structures and on the perfect cell, with the atoms held. Those are the states that were stable in r²SCAN or might become so, and the hybrid hasn't tested any other charge. The valence-band top is the perfect cell's highest level, moved by r²SCAN's step from its k-point to the true top, and the gap of 2.3 eV is HSE06's by our DFT code. These values leave out spin–orbit coupling, which narrows the ground state's gap by 0.04 eV.", "The study in r²SCAN has these doubts. At a charge of −3, but for the move of the conduction-band bottom to HSE06's, electrons are bound hardly more deeply than in the perfect crystal, if at all, and may lie on the host. So that charge isn't counted. Whether a charge more negative than −1 is stable isn't known, since that turns on an energy that this method can't give. The hybrid ran only on its structures, so a level beside a charge of −3 isn't settled here either.", "As the Fermi level rises through the gap, the defect's charge seems to go from +3 to +1, then −1, then −3. (+3/+1) lies 0.18 eV above the valence-band top and 2.09 eV below the conduction-band bottom. It takes more than one electron at once (negative U), and there the charge +2 lies 0.10 eV higher. (+1/−1) lies 1.11 eV above the valence-band top and 1.17 eV below the conduction-band bottom. It takes more than one electron at once, but there the charge 0 lies 0.08 eV higher, so near that a negative U isn't shown. (−1/−3) isn't settled, and came out 1.96 eV above the valence-band top and 0.32 eV below the conduction-band bottom. It takes more than one electron at once (negative U), and there the charge −2 lies 0.29 eV higher.", "Counting from the valence-band top, the study from r²SCAN's energies, in the same gap, has (+3/+1) at 0.27 eV; (+1/−1) at 1.06 eV; (−1/−3) at 1.88 eV. Not all of that study's levels are settled.", "At a charge of +3, it has 4 S at 2.42 to 2.74 Å, where Ag had 4 S at 2.54 to 2.80 Å, and lies 0.4 Å off the site, and one Ag atom has moved 0.7 Å away from the defect's site. At a charge of +1, it has 3 S at 2.44 to 2.80 Å, where Ag had 4 S at 2.54 to 2.80 Å (of which 1 S is now 3.58 Å away), and lies 0.5 Å off the site. At a charge of −1, it has 1 S at 2.40 Å, where Ag had 4 S at 2.54 to 2.80 Å (of which 3 S are now 3.13 to 3.82 Å away), and lies 1.2 Å off the site, and one S atom has moved 0.8 Å away from the defect's site. At a charge of −3, it has 2 S at 2.56 to 2.78 Å and 1 Ag at 2.95 Å, where Ag had 4 S at 2.54 to 2.80 Å (of which 2 S are now 3.63 to 3.76 Å away), and lies 1.3 Å off the site, and one S atom has moved 0.8 Å away from the defect's site.", "At a charge of −3 at least one starting structure didn't settle, or rearranged the whole cell, and is left out. That near the valence-band top, and at so high a charge, (+3/+1) may not lie in the gap at all, given the error of the correction for the cell's size."], "on_the_method": {"known_error": "This sort of defect wasn't checked systematically, but donors' levels deeper than 0.1 eV were 0.3 eV from measured ones on average, and anion vacancies' 0.5 eV."}}, "run_times": {"this_property": ["Our DFT code, r²SCAN single point (12 atoms, 36 k-points): 12 s on 4 vCPUs (Intel Xeon).", "Our DFT code, HSE06 single point with band energies (12 atoms, 36 k-points, bands at 3 k-points): 1.9 min on 16 vCPUs (Intel Xeon).", "Our DFT code, r²SCAN single point with band energies (12 atoms, 84 k-points, bands at 4 k-points): 25 s on 4 vCPUs (Intel Xeon).", "Our DFT code, r²SCAN DFPT Γ-point phonons, permittivity and Born charges with their ground state (12 atoms, 63 k-points, further k-points of its own for the field's response): 84 s on 16 vCPUs (AMD EPYC).", "pydefect, finite-size charge corrections, 45 runs: 2 to 3 s each on 4 vCPUs, summing to 2.1 min.", "Its runs, timed or not, include those on the perfect crystal, and the semilocal search for the defect's structures."]}}